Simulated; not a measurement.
{"formula": "La5Al2Te2", "space_group": "Cmce", "property": "magnetic ground state among collinear orders", "method": {"name": "r²SCAN+rVV10", "program": "dft", "known_error": "On metals with no moment on V to Ni or in an f shell in our tests, it told rightly whether a magnet has a net moment or is an antiferromagnet in 4 of 7, gave moments to 7 of 18 that have no magnetic order, and made weak magnets' moments several times too large. Its competing phases and elements may have used any of our builds. Put on one zero, their energies agreed within 0.13 meV per atom in nine of ten, but about one magnetic run in fifty ended in another state."}, "notes": ["The moments are spins alone, and a site's is that within a sphere whose radius is about 0.4 of its atom's shortest bond.", "A label such as La1 counts that element's sites, in the structure's order.", "The values with spin–orbit coupling rest on a further run, with no atom moved and the spins started along c. All the others leave it out.", "The polarisation is averaged over about 0.1 eV.", "r²SCAN+rVV10 can give a metal moments that are too large, or that the real one lacks, and can choose the wrong order."], "caution": "Some of these results are doubtful; see the notes after them.", "structure": {"cell": {"a": 16.28, "b": 8.432, "c": 8.386}, "sites": [["La", "4a", 0, 0, 0], ["La", "16g", 0.1322, 0.1736, 0.3291], ["Al", "8f", 0, 0.1146, 0.6142], ["Te", "8d", 0.2045, 0, 0]], "relaxed_in": "r²SCAN+rVV10", "starting_structure": "a calculated one from the Alexandria database"}, "values": {"magnetic_order": "ferromagnetic", "kind_of_order_is_decided_in_this_method": false, "net_moment_μB_per_formula_unit": 2.62, "magnetisation_T": 0.11, "site_moments_μB": {"La1": 0.41, "La2": 0.18}, "spin_polarisation_at_fermi_level_percent": 22, "with_spin_orbit": {"sizes_of_spin_moments_μB": {"La": {"from": 0.17, "to": 0.4}}, "net_spin_moment_μB_per_formula_unit": 2.53}, "without_it_on_the_same_k_points": {"sizes_of_spin_moments_μB": {"La": {"from": 0.18, "to": 0.4}}, "net_spin_moment_μB_per_formula_unit": 2.53}, "list_of_orders": [{"order": "parallel spins", "energy_meV_per_magnetic_atom": 0}, {"order": "spins opposed in all of the La2–La2 pairs at 4.06 Å, none of the La1–La1 pairs at 5.95 Å, all of the La1–La2 pairs at 6.33 Å and all of the La2–La2 pairs at 6.39 Å", "energy_meV_per_magnetic_atom": 7.0}, {"order": "spins opposed in none of the La2–La2 pairs at 4.06 Å, half of the La1–La1 pairs at 5.95 Å and none of the La1–La2 pairs at 6.33 Å (0.2 μB on only 3/5 of the La)", "energy_meV_per_magnetic_atom": 64}]}, "ground_state": {"method": "r²SCAN+rVV10", "program": "dft", "energy_above_hull_meV_per_atom": 21}, "notes_on_the_results": {"notes": ["By their coarse meshes of k-points, the list's energies can be several meV off.", "The magnetic order is undecided, since the lowest states are too close to rank with confidence. One of them has opposed spins and no net moment, and the values are for another. The pairs that Te bridges at over 140° are La–Te–La at 6.33 Å (142°) and 6.39 Å (145°).", "This is the lowest state found from 81 collinear starts. The list's distances and energies, per magnetic atom, are from rougher runs with fewer k-points, on the structure relaxed from parallel spins. With the two compared states relaxed and with the full k-points, the best other state lies 1.5 meV per magnetic atom higher. Most of the moment lies outside the spheres of the atoms that count as magnetic, so these energies aren't couplings between those atoms' spins. The list leaves out further states, from +90 up. The atoms that count as magnetic here are 1/5 of the La."]}}